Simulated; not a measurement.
{"fragment": "SiH3", "formula": "SiH3", "covered_by": "F*, 16 in the cell, or 10.1 a nm²", "face": "MnP-type RhSi(011)", "about": "Part of a network of reactions for the thermal atomic layer deposition of RhSi on itself. The slab was cut from the crystal at rev-vdW-DF2's lattice (a = 5.570, b = 3.107, c = 6.393 Å), and is 7.0 Å thick, with its lowest 50% of atoms held and Si outermost. In rev-vdW-DF2 it had the lowest surface energy of 38 endings of 9 low-index faces that aren't polar, each in its smallest cell, at chemical potentials midway between those of the film's equilibria with its two neighbouring solids. In rev-vdW-DF2's tests of this slab with Cl, CO and an adatom, a finer k-mesh than the energies' moved an energy of adsorption by up to 0.02 eV (1.2%), and more held layers by 0.05 eV (3.8%), where the percentages are of those energies' mean size. The film is taken to be this form of the crystal, though it may grow in another, or be amorphous.", "method": "Plane-wave PAW DFT in our DFT code. rev-vdW-DF2 made the structures and vibrations, from starts that learned potentials proposed, and r²SCAN+rVV10, optB88-vdW and RPBE are single points on those structures. optB88-vdW is close kin to rev-vdW-DF2, so their agreement shows little. RPBE has no dispersion, so it binds large fragments too weakly, to the slab and to each other. A star marks what is adsorbed. Energies are electronic, with no zero-point energy unless they say so. PET-MAD ran with D3 dispersion. The slab is Rh48Si48, with its lowest 48 atoms held, in a cell of 1.58 nm² by 22.5 Å, with a dipole correction. Its k-mesh is 2×2 shifted for structures and 2×2 shifted for energies, which are extrapolated from a Gaussian smearing of 0.2 eV. Each energy had a search for lower electronic states. rev-vdW-DF2's also tested for a magnet, and the other methods have spin only where it found one. In a bond or a structure the slab's atoms are marked (s) and the layer's (l), and z is from the slab's highest atom under the layer alone. Atoms count as bonded within 1.22 times the sum of their covalent radii plus 0.1 Å, and hollows of different stacking aren't told apart. Wavenumbers are with the slab held still, so by the reduced mass the stretch of a bond to one of its atoms is too low, by up to about half where that atom is much the lighter. The layer is held still too, so the stretch of a heavy atom's bond to one of its light atoms can be several times too low. The layer's copies are spectators, and whatever the equation names is added to them. Every structure has that same count, which stay whole on the slab but are arranged anew, and its energy is taken against the layer alone, as its own search arranged it, which needn't be the lowest way. What is added can squeeze the spectators into the rest of a small cell, which can cost more than on a wide face at this coverage. Only a metal atom that is added, bare or in a complex, may bond to spectators, and not if one of its ligands is their like. Any other bond to one counts as another species, and so as another step. Whether such a layer would form, or last at a process's temperature, isn't tested here.", "the_layer_alone_in_rev-vdW-DF2": {"copies_by_their_bonds": {"F to 1 Si": 13, "F to 1 Rh and 1 Si": 3}, "it_rebuilds_the_face": "It moves atoms of the slab by up to about 1.8 Å."}, "known_errors": ["Against 9 binding energies of H, O and small molecules on Ru, Rh and Ir, derived from measurements, the mean absolute error was 0.33 eV (29% of the mean size) in rev-vdW-DF2, 0.49 (43%) in r²SCAN+rVV10, 0.33 (29%) in optB88-vdW and 0.29 (25%) in RPBE. In rev-vdW-DF2, all of them were too strong. RPBE's error is mostly that of NH₃ and two alkanes, which it binds too weakly or not at all. In rev-vdW-DF2, 7 differences between them of over 0.2 eV (0.61 on average) were 25% off, and 100% had the right sign. So rev-vdW-DF2 missed our pass mark (0.2 eV and 25%, with differences under 50% off and 85% right in sign). Trends between faces are barely tested. No measured case had a halogen, a precursor or a large ligand, or was on Mo or a compound.", "That check is of clean faces. Among spectators only two values were checked, water's binding among O on Ru and CO's barrier to burning among O on Rh (with 0.44 of a layer, against the measured 0.5), and the mean absolute error was 0.18 eV (20% of the mean size) in rev-vdW-DF2, 0.33 (37%) in r²SCAN+rVV10, 0.18 (21%) in optB88-vdW and 0.27 (30%) in RPBE. These are too few for a pass.", "A lower arrangement may exist. A fragment that is no step's reactant has seldom had such a start.", "Of 161 random states and tops on covered faces, a search twice as long from another seed found one lower by over 0.1 eV for 29 (18%), by 1.12 eV at most, and only a higher one for 25. It found one for 1 of the 2 that had none.", "In 14 random cases with no spin in the narrower cells, VASP's r²SCAN+rVV10 gave the saddles' heights over their two ends within 0.008 eV of this program's on average (1.0% of their mean size), and 0.04 eV at worst."], "search": "The learned potential PET-MAD relaxed 120 starts, and then 64 changes to the lowest. Some were set aside, as a spectator rose out of contact with the slab (13 starts); one of the slab's atoms left its site (11 starts); it bonded to a spectator (10 starts); it broke up (7 starts). Another learned potential relaxed the lowest again. DFT relaxed 4 of the proposed structures.", "reaction": "SiH4(g) → SiH3* + 0.5 H2(g)", "its_energy_eV": {"covered": {"rev-vdW-DF2": -1.34, "r²SCAN+rVV10": -1.53, "optB88-vdW": -1.22, "RPBE": -0.54, "range": "0.99 eV, 86% of their mean size (0.31 eV without RPBE)", "signs": "agree"}}, "in_rev-vdW-DF2": {"bonded": "Si to 2 Rh; H to 1 Rh", "bonds_to_the_slab_Å": {"Si1–Rh(s)": [2.35, 2.61], "H4–Rh(s)": [1.74]}, "own_bonds_Å": {"Si1–H2": 1.49, "Si1–H3": 1.49, "Si1–H4": 1.67}, "bader_charge_e": 0.43, "bader_charges_e": {"Si1": 2.06, "H2": -0.61, "H3": -0.59, "H4": -0.42}, "work_function_eV": {"the_layer_alone": 6.8, "with_it": 6.71}, "wavenumbers_cm-1": "133 181 301 394 508 579 689 936 1255 1432 2142 2171", "to_the_nearest_spectators_Å": ["H4–F(l) 2.70", "Si1–F(l) 3.17", "Si1–F(l) 3.36"], "structure_Å": "Si1 0.00 0.00 0.09; H2 0.95 1.08 0.50; H3 -0.76 -0.45 1.28; H4 0.92 -1.40 0.00; Rh(s) -1.00 0.27 -2.02; Rh(s) 1.22 -1.45 -1.71; F(l) 2.23 -3.67 0.64; F(l) -2.51 -1.92 0.11; F(l) 3.32 -0.28 0.58"}, "notes": ["So that value says nothing of the layer's effect, and isn't given."], "notes_on_the_results": {"doubts": ["SiH3*, with the layer, moves an atom of the slab by about 2.34 Å, so it doesn't simply lie on the face as that was cut."]}, "run_times": ["a search for a fragment's layers with the learned potential PET-MAD (128 atoms): 7,575 s on 16 vCPUs (AMD EPYC).", "anneals by molecular dynamics, and relaxations with a learned potential, and not DFT (112 atoms): 118 s on one shared H100.", "relaxations with a learned potential, and not DFT, 2 runs (112 to 116 atoms): 2 to 3 s each on one shared H100.", "rev-vdW-DF2 relaxation of a slab in our DFT code, 9 runs (112 to 116 atoms): 100 to 532 s each on 16 vCPUs (AMD EPYC, Intel Xeon).", "rev-vdW-DF2 single point on a slab in our DFT code, with a search for lower electronic states, 5 runs (112 to 116 atoms): 27 to 820 s each on 16 vCPUs (AMD EPYC, Intel Xeon).", "a search for a fragment's poses with the learned potential PET-MAD (100 atoms): 201 s on 16 vCPUs (Intel Xeon).", "a search for a fragment's poses among spectators with the learned potential PET-MAD (116 atoms): 981 s on 16 vCPUs (Intel Xeon).", "r²SCAN+rVV10 single point on a slab in our DFT code, with a search for lower electronic states, 3 runs (112 to 116 atoms): 248 to 320 s each on 16 vCPUs (AMD EPYC, Intel Xeon).", "optB88-vdW single point on a slab in our DFT code, with a search for lower electronic states, 3 runs (112 to 116 atoms): 32 to 83 s each on 16 vCPUs (AMD EPYC, Intel Xeon).", "RPBE single point on a slab in our DFT code, with a search for lower electronic states, 3 runs (112 to 116 atoms): 26 to 46 s each on 16 vCPUs (AMD EPYC, Intel Xeon).", "rev-vdW-DF2 force constants of an adsorbate by finite differences in our DFT code (116 atoms): 501 s on 16 vCPUs (AMD EPYC)."]}